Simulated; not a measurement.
{"formula": "Hf6InAl", "space_group": "P4/mmm", "property": "Bader charges", "method": {"name": "r²SCAN, with Bader's analysis of the density", "program": "our DFT code", "known_error": "In our tests on over 100 crystals, our DFT code's and VASP's mean charges of an element differed by 0.01 e in the median, and by about 0.3 e at most, in perchlorates, where our DFT code's match a calculation with all the electrons."}, "notes": ["Sites are numbered by element in the order of the structure's list, and are given only where an element's atoms differ by 0.05 e or more.", "A Bader charge is not an oxidation state: in a salt it's usually smaller, and in an alloy it also counts how the atoms share the space.", "Our own script averages the atoms' charges, and gives any maximum of the density on a bond between two like atoms of a non-metal or metalloid to those atoms.", "Electrons between the atoms, as in an electride, count as an atom's unless the density has a maximum there.", "The values leave out spin–orbit coupling."], "structure": {"cell": {"a": 4.367, "c": 8.737}, "sites": [["Hf", "1a", 0, 0, 0], ["Hf", "1b", 0, 0, 0.5], ["Hf", "4i", 0, 0.5, 0.2567], ["In", "1c", 0.5, 0.5, 0], ["Al", "1d", 0.5, 0.5, 0.5]], "relaxed_in": "r²SCAN", "starting_structure": "a calculated one from the Alexandria database"}, "values": {"mean_charges_e": {"Hf": 0.37, "In": -1.28, "Al": -0.92}, "charges_of_unlike_sites_e": {"Hf1": 0.47, "Hf2": 0.29, "Hf3": 0.36}, "mean_basin_volumes_Å3": {"Hf": 19.8, "In": 26.1, "Al": 21.5}}, "ground_state": {"method": "r²SCAN", "program": "our DFT code", "energy_above_hull_meV_per_atom": 9, "magnetic_order": "none"}, "run_times": {"this_property": ["Our DFT code, r²SCAN single point with Bader charges (8 atoms, 512 k-points): 41 s on 4 vCPUs (AMD EPYC)."]}}